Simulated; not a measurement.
{"formula": "C20H32CoN10O8", "space_group": "P-1", "property": "band gap", "method": {"name": "HSE06, without phonons or spin–orbit coupling", "program": "dft", "known_error": "In our tests on 44 magnetic insulators of 3d metals, HSE06 missed the measured gap, mostly an edge of absorption, by 0.7 eV on average, and was usually too wide."}, "notes": ["The least direct gap is taken within one spin.", "The nitrate ion also absorbs light near 4.1 eV, by an excitation within the ion, which a band gap leaves out (in water at 303 nm: Holliman et al., 2017, Sci. Rep. 7, 11105).", "Excitations within a partly filled d shell can absorb light far below this gap.", "Coordinates of k are in the reciprocal axes of the conventional cell.", "The remaining notes are on the crystal's structure and ground state.", "r²SCAN+rVV10 can choose the wrong magnetic order, or give one to a crystal that really has none."], "caution": "The crystal's structure or ground state is in some doubt; see the notes after the results.", "structure": {"cell": {"a": 8.536, "b": 8.427, "c": 9.419, "alpha": 103.2, "beta": 97.06, "gamma": 100.38}, "sites": [["Co", "1a", 0, 0, 0], ["C", "2i", 0.064, 0.6576, 0.7929], ["C", "2i", 0.1292, 0.5259, 0.8139], ["C", "2i", 0.1751, 0.7212, 0.0223], ["C", "2i", 0.2568, 0.1542, 0.2764], ["C", "2i", 0.2797, 0.4686, 0.0416], ["C", "2i", 0.3761, 0.1082, 0.087], ["C", "2i", 0.4376, 0.5513, 0.4854], ["C", "2i", 0.4634, 0.5231, 0.0696], ["C", "2i", 0.4894, 0.2628, 0.4839], ["C", "2i", 0.4951, 0.1646, 0.2093], ["O", "2i", 0.0312, 0.1885, 0.5117], ["O", "2i", 0.078, 0.0914, 0.82], ["O", "2i", 0.1659, 0.8321, 0.3642], ["O", "2i", 0.2154, 0.9207, 0.6037], ["N", "2i", 0.093, 0.7794, 0.9243], ["N", "2i", 0.1161, 0.8547, 0.4859], ["N", "2i", 0.1991, 0.5687, 0.9608], ["N", "2i", 0.2277, 0.102, 0.1302], ["N", "2i", 0.4164, 0.1925, 0.3287], ["H", "2i", 0.0005, 0.6726, 0.6922], ["H", "2i", -0.0021, 0.1308, 0.761], ["H", "2i", 0.1265, 0.0217, 0.7464], ["H", "2i", 0.1293, 0.4075, 0.7398], ["H", "2i", 0.1674, 0.1614, 0.3479], ["H", "2i", 0.2172, 0.7834, 0.1377], ["H", "2i", 0.2396, 0.339, 0.9778], ["H", "2i", 0.2337, 0.4792, 0.1458], ["H", "2i", 0.3428, 0.533, 0.5525], ["H", "2i", 0.3773, 0.508, 0.3698], ["H", "2i", 0.3872, 0.0717, 0.972], ["H", "2i", 0.3749, 0.8129, 0.7769], ["H", "2i", 0.3932, 0.2406, 0.5482], ["H", "2i", 0.4192, 0.8055, 0.4886], ["H", "2i", 0.4892, 0.5371, 0.8482], ["H", "2i", 0.4994, 0.6582, 0.1187]], "relaxed_in": "r²SCAN+rVV10", "starting_structure": "a measured one from the Crystallography Open Database"}, "values": {"band_gap_eV": 4.57, "gap_type": "between opposite spins", "valence_top_at": "zone-boundary point k = (0.5, 0, 0)", "conduction_bottom_at": "zone-boundary point k = (0.5, 0, 0)", "least_direct_gap_eV": 4.61, "least_direct_gap_at": "zone-boundary point k = (0.5, 0, 0)"}, "ground_state": {"method": "r²SCAN+rVV10", "program": "dft", "energy_above_hull_meV_per_atom": 274, "band_gap_eV": 1.84, "magnetic_order": "ferromagnetic", "kind_of_order_is_decided_in_this_method": false}, "notes_on_the_results": {"notes": ["The valence top is in the majority spin, and the conduction bottom in the other.", "The remaining notes are on the crystal's structure and ground state.", "Its volume ends 6% smaller than in the measured structure from which it began. The calculation leaves out thermal and zero-point expansion.", "The magnetic order is undecided, since the lowest states are too close to rank with confidence. The spins lie 8.4 Å or more apart and hardly couple, so they would be paramagnetic at all but the lowest temperatures.", "With one of its ions in another spin state, the crystal lies lower than in the state to which the values belong."]}, "run_times": {"this_property": ["HSE06 single point with band energies (71 atoms, 18 k-points, bands at 6 k-points, spin-polarised): 88 s on 32 vCPUs (AMD EPYC)."]}}